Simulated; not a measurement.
{"formula": "Ca2Ge", "space_group": "Pnma", "property": "relaxed structure and ground state", "method": {"name": "PBE", "program": "VASP 6.6.1", "in_general": "The crystal is relaxed with density functional theory in VASP, a plane-wave PAW code, using PBE, a GGA functional, with spin. DFT starts from a learned potential's guess (PET-MAD or PET-OMat) where that lies near the starting structure, and from the starting structure too where the guess goes far. A few collinear magnetic orders are tried wherever a moment survives, and the relaxation keeps the starting symmetry unless such an order lowers it. All this is at 0 K, for perfectly ordered crystals, without zero-point energy, spin–orbit coupling, a Hubbard U or long-range dispersion forces. VASP gives the energies, forces and stresses, and our own optimiser moves the atoms and the cell, with the stress corrected for the finite cutoff.", "caveats": ["This is the usual orthorhombic Ca₂Ge. A hexagonal structure has also been reported, whose bonds are implausible."]}, "values": {"volume_Å3_per_atom": 28.15, "density_g_per_cm3": 3.0, "formation_energy_eV_per_atom": -0.624, "band_gap_eV": 0.31, "least_direct_gap_eV": 0.31, "magnetic_order": "none"}, "structure": {"cell": {"a": 7.665, "b": 4.857, "c": 9.072}, "sites": [["Ca", "4c", 0.0193, 0.25, 0.1772], ["Ca", "4c", 0.1534, 0.25, 0.5746], ["Ge", "4c", 0.2525, 0.25, 0.8956]], "relaxed_in": "PBE", "starting_structure": "a calculated one from the Materials Project", "before_relaxation": {"space_group": "Pnma", "cell": {"a": 7.649, "b": 4.851, "c": 9.014}, "sites": [["Ca", "4c", 0.0182, 0.25, 0.1783], ["Ca", "4c", 0.1544, 0.25, 0.5762], ["Ge", "4c", 0.2535, 0.25, 0.8978]]}}, "notes_on_the_results": {"notes": ["Relaxed Ca₂Ge: space group Pnma, 12 atoms in the primitive cell, 28.15 Å³ per atom, 3.00 g/cm³", "Neighbours: Ca1 has 5 Ge (1 at 3.12, 2 at 3.27 and 2 at 3.59 Å) and 10 Ca at 3.57 to 4.05 Å. Ca2 has 4 Ge (3 at 3.01 and 1 at 3.08 Å) and 8 Ca at 3.57 to 3.75 Å. Ge has 9 Ca at 3.01 to 3.59 Å.", "Formation energy: −0.624 eV per atom, from fcc Ca (space group Fm-3m) and Ge (space group Fd-3m).", "Magnetism: no moments survive from a start with parallel spins.", "Band gap (PBE): 0.31 eV, direct, at Γ."]}, "run_times": {"this_calculation": ["VASP, PBE single point, 2 runs (12 atoms): 49 s (16 k-points, spin-polarised, light settings) and 50 s (60 k-points) on 16 vCPUs.", "The learned potential PET-OMat, finite-difference Hessian to precondition DFT's relaxation (12 atoms): 8 s on 4 vCPUs (Intel Xeon).", "VASP, PBE relaxation (12 atoms, 45 k-points, 3 steps): 90 s on 16 vCPUs (Intel Xeon).", "VASP, PBE single point with band energies (12 atoms, 60 k-points, bands at 91 k-points): 3.1 min on 16 vCPUs (Intel Xeon).", "Together these used 1.7 vCPU-hours."]}}